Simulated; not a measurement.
{"formula": "C22H18Cl2N2Pd", "space_group": "P-1", "property": "relaxed structure and formation energy", "method": {"name": "r²SCAN+rVV10", "program": "dft", "known_error": "On molecular and organic crystals with hydrogen in our tests, none with a Hubbard U, it put 14 formation energies 0.1 eV per atom below their measured enthalpies, and made volumes 5% too small, on average. Its competing phases and elements may have used any of our builds. Put on one zero, their energies agreed within 0.13 meV per atom in nine of ten, but about one magnetic run in fifty ended in another state."}, "notes": ["The hull is built from a list of measured and predicted phases of these elements, in the same method. Most of those were relaxed by a learned potential and then loosely by DFT, which in a few left the potential's cell as it was.", "In our tests the cohesive energies of 22 transition metals missed by 0.4 eV per atom on average, and a compound carries its elements' errors in proportion.", "The formation energy leaves out zero-point energy, which matters with so much hydrogen.", "The cohesive energy is relative to free atoms, and not to free molecules.", "An organic compound can lie far above the hull and still keep, since its bonds change only over high barriers.", "The groups are judged by their atoms' distances, and leave out bonds to metals.", "A label such as H1 counts that element's sites, in the structure's order.", "The formation energy is relative to N₂ molecules, H₂ molecules, fcc Pd (ferromagnetic in r²SCAN+rVV10, unlike the real metal; the moments lower that metal by about 10 meV per Pd atom), graphite and Cl₂ molecules.", "Our list of phases has no other structure of this formula, so none was compared.", "In a crystal of molecules, the gap in r²SCAN+rVV10 was typically 35 to 45% narrower than by G₀W₀ in our tests."], "values": {"formation_energy_eV_per_atom": -0.054, "energy_above_hull_meV_per_atom": 206, "cohesive_energy_eV_per_atom": 5.13, "band_gap_eV": 2.63, "gap_is_direct": false, "least_direct_gap_eV": 2.66, "density_g_per_cm3": 1.7, "volume_Å3_per_atom": 10.57, "magnetic_order": "none", "covalent_groups_of_non_metals_per_formula_unit": {"C11H9N": 2}, "dimensions_of_bonding": 0, "is_polar": false, "nearest_neighbours_Å": {"H–C": 1.08, "N–C": 1.34, "C–C": 1.38, "N–Pd": 2.02, "Pd–Cl": 2.32}, "neighbours": {"N": "2 C at 1.34 and 1.35 Å (120° apart) and 1 Pd at 2.02 Å", "H1, H2, H3, H4, H5, H6, H7, H8 and H9": "1 C at 1.08 to 1.09 Å", "Pd": "2 N at 2.02 Å (180° apart) and 2 Cl at 2.32 Å [PdN₂Cl₂ square]", "C1": "1 H at 1.08 Å, 1 N at 1.34 Å and 1 C at 1.38 Å (N–C–C 122°)", "C2, C3, C4, C7, C8, C9, C10 and C11": "1 H at 1.08 to 1.09 Å and 2 C at 1.38 to 1.40 Å (C–C–C 119 to 121°)", "C5": "1 N at 1.35 Å and 2 C at 1.40 and 1.47 Å", "C6": "3 C (2 at 1.40 and 1 at 1.47 Å)", "Cl": "1 Pd at 2.32 Å"}, "lowest_mixture_of_other_formulas": [{"formula": "C", "share_of_atoms": 0.433}, {"formula": "CH4", "space_group": "I-43m", "share_of_atoms": 0.278, "formation_energy_eV_per_atom": -0.258, "structure_is_from": "the Materials Project"}, {"formula": "NH4Cl", "space_group": "P-43m", "share_of_atoms": 0.267, "formation_energy_eV_per_atom": -0.706, "structure_is_from": "the Materials Project"}, {"formula": "Pd", "share_of_atoms": 0.022}], "energy_above_that_mixture_meV_per_atom": 206}, "measured": ["Measured at 200 K: a = 7.107 Å, b = 8.001 Å, c = 9.673 Å, α = 77.77°, β = 89.03° and γ = 68.72° (Zeitschrift für Kristallographie - New Crystal Structures 226, 501, 2011; COD 8103201). The relaxed volume is 4.8% smaller. In the measured cell, the relaxed fractional coordinates put every atom but H within 0.13 Å of its measured place, and every H within 0.27 Å. A measured place of H is often rough, above all where it was found with X-rays, which hardly see H and put it too near the atom that it is bonded to.", "Measured: volume 10.53 Å³/atom (200 K, diffraction).", "Measured: volume 11.11 Å³/atom (200 K, diffraction)."], "structure": {"cell": {"a": 6.888, "b": 7.898, "c": 9.614, "alpha": 77.65, "beta": 88.48, "gamma": 68.79}, "sites": [["N", "2i", 0.1531, 0.7226, 0.0226], ["H", "2i", 0.0651, 0.7571, 0.8127], ["H", "2i", 0.1699, 0.4808, 0.4147], ["H", "2i", 0.1706, 0.6167, 0.6218], ["H", "2i", 0.2145, 0.4136, 0.8169], ["H", "2i", 0.2608, 0.8989, 0.5972], ["H", "2i", 0.3671, 0.8974, 0.1557], ["H", "2i", 0.3714, 0.0314, 0.3644], ["H", "2i", 0.3959, 0.196, 0.0411], ["H", "2i", 0.4215, 0.3249, 0.2518], ["Pd", "1a", 0, 0, 0], ["C", "2i", 0.144, 0.6543, 0.9074], ["C", "2i", 0.2136, 0.6018, 0.4034], ["C", "2i", 0.2134, 0.6792, 0.52], ["C", "2i", 0.2273, 0.4663, 0.91], ["C", "2i", 0.2497, 0.6064, 0.1458], ["C", "2i", 0.2618, 0.6837, 0.2701], ["C", "2i", 0.2658, 0.8361, 0.5065], ["C", "2i", 0.3262, 0.3442, 0.0358], ["C", "2i", 0.32, 0.8383, 0.2573], ["C", "2i", 0.3233, 0.9129, 0.3752], ["C", "2i", 0.3382, 0.4151, 0.1536], ["Cl", "2i", 0.2343, 0.0513, 0.8333]], "relaxed_in": "r²SCAN+rVV10", "before_relaxation": {"source": "a measured one from the Crystallography Open Database", "space_group": "P-1", "cell": {"a": 7.107, "b": 8.001, "c": 9.673, "alpha": 77.77, "beta": 89.03, "gamma": 68.72}, "sites": [["N", "2i", 0.1515, 0.7261, 0.0256], ["H", "2i", 0.0791, 0.7356, 0.8254], ["H", "2i", 0.1662, 0.5161, 0.4122], ["H", "2i", 0.1699, 0.6463, 0.6051], ["H", "2i", 0.222, 0.4232, 0.8348], ["H", "2i", 0.267, 0.8977, 0.5819], ["H", "2i", 0.3661, 0.8867, 0.1711], ["H", "2i", 0.3774, 0.0113, 0.3668], ["H", "2i", 0.3826, 0.2225, 0.0478], ["H", "2i", 0.4065, 0.3434, 0.2434], ["Pd", "1a", 0, 0, 0], ["C", "2i", 0.1449, 0.6545, 0.9119], ["C", "2i", 0.2057, 0.6194, 0.4014], ["C", "2i", 0.2091, 0.6961, 0.5162], ["C", "2i", 0.2295, 0.4692, 0.9165], ["C", "2i", 0.2475, 0.6125, 0.148], ["C", "2i", 0.2593, 0.6921, 0.2714], ["C", "2i", 0.2686, 0.8436, 0.5032], ["C", "2i", 0.3254, 0.3514, 0.0415], ["C", "2i", 0.3249, 0.8378, 0.2594], ["C", "2i", 0.3307, 0.9126, 0.3755], ["C", "2i", 0.3374, 0.4229, 0.1573], ["Cl", "2i", 0.2314, 0.051, 0.8424]]}}, "notes_on_the_results": {"notes": ["DFT reaches this structure both by itself and after a learned potential has taken the relaxation's first steps. No distortion of lower symmetry was looked for, except any that an order of spins or orbitals brings, so the crystal may be unstable against one.", "The strongest bonds, judged by their lengths, form separate PdC₂₂N₂H₁₈Cl₂ groups, and the shortest contact between those is H–H at 2.14 Å. Between atoms other than H it is C–C at 3.27 Å.", "No moments survive from a start with parallel spins.", "The band gap is indirect, from the zone-boundary point k = (0.5, 0, −0.5) to a point near k = (−0.25, 0.38, 0.31). The least direct gap lies at the zone-boundary point k = (0.5, 0, −0.5). Here k is in the reciprocal axes of the conventional cell."]}, "run_times": {"relaxation_and_ground_state": ["The learned potential PET-MAD, first guess at the structure, which DFT may not use (45 atoms): 35 s on 4 vCPUs (AMD EPYC).", "r²SCAN+rVV10 single point, 2 runs (45 atoms, 24 k-points, spin-polarised): 11 to 17 s each on 16 vCPUs (AMD EPYC).", "r²SCAN+rVV10 relaxation, 5 runs (45 atoms): from 8 s (24 k-points, 2 steps) to 42 s (96 k-points, 2 steps) on 16 vCPUs, summing to 2.3 min.", "r²SCAN+rVV10 single point with band energies, 2 runs (45 atoms, 24 k-points): 14 s (bands at 106 k-points) and 19 s (bands at 67 k-points) on 16 vCPUs (AMD EPYC).", "Together these used 55 vCPU-minutes."]}}